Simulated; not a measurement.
{"formula": "La3Ru2Ag", "space_group": "P4/mmm", "property": "Mössbauer parameters", "of": {"nucleus": "99Ru"}, "method": {"name": "r²SCAN", "program": "dft", "known_error": "In our tests its isomer shifts missed 11 measured ones by 0.06 mm/s on average, of a range of 1.9."}, "notes": ["The parameters are for atoms at rest. Velocities are for the γ ray of 89.4 keV. The coupling is eQVzz, for the excited level's tabulated quadrupole moment Q of +231 mb (Stone, IAEA, INDC(NDS)-0833, 2021).", "The isomer shift is against Ru metal, from the density at the nucleus by a straight line that is fitted to the measured shifts of 11 sites. Four of those are complex ions, which we calculated in salts of our own choice. We haven't compared this nucleus's calculated couplings with measured ones."], "caution": "Some of these results are doubtful; see the notes after them.", "structure": {"cell": {"a": 3.529, "c": 11.628}, "sites": [["La", "1a", 0, 0, 0], ["La", "2g", 0, 0, 0.307], ["Ru", "2h", 0.5, 0.5, 0.1632], ["Ag", "1d", 0.5, 0.5, 0.5]], "relaxed_in": "r²SCAN", "starting_structure": "a calculated one from the Alexandria database"}, "values": {"sites": {"Ru": {"isomer_shift_mm_per_s": 0.0, "quadrupole_coupling_mm_per_s": 0.2, "Vzz_1e21_V_per_m2": 2.59, "asymmetry": 0, "Vzz_axis": "along c"}}}, "ground_state": {"method": "r²SCAN", "program": "dft", "energy_above_hull_meV_per_atom": 58, "magnetic_order": "none"}, "notes_on_the_results": {"notes": ["At Ru, a coarser mesh of k-points changes the quadrupole coupling by 0.02 mm/s.", "By Löwdin's projections, Ru's d orbitals hold 7.47 electrons, and dxy + dx²−y² − (dxz + dyz)/2 − dz² is −0.09, with z along the axis of Vzz. These counts move charge from anions to cations, so they compare only between sites with like neighbours, and to about 0.03 electron. A positive imbalance makes Vzz more positive, but uneven p orbitals, which aren't counted, often outweigh it."]}, "run_times": {"this_property": ["r²SCAN single point with electric field gradients (6 atoms, 2,890 k-points): 15 s on 16 vCPUs (AMD EPYC).", "r²SCAN single point with electric field gradients (6 atoms, 1,296 k-points): 24 s on 4 vCPUs (AMD EPYC).", "r²SCAN single point (6 atoms, 588 k-points): 22 s on 4 vCPUs (AMD EPYC).", "Together these used 7.1 vCPU-minutes."]}}